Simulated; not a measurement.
{"formula": "Cu2MgV2O8", "space_group": "P2_1/c", "property": "surface energy and band edges", "of": {"face": "(1 0 0)", "termination": "O, with O at 0.45 Å and V at 0.65 Å beneath it as cut"}, "method": {"name": "r²SCAN on a slab, with HSE06 for the band edges that are marked so", "program": "dft"}, "notes": ["The cut parts a slightly buckled plane of atoms, and a face that ends in the whole plane can have very different values.", "The cut breaks 8.4 Cu–O (1.89 to 1.91 Å) and 4.2 V–O (1.71 Å) bonds per nm², for the two new faces together.", "The slab is bare and stoichiometric. A learned potential (PET-OMat) chose its cut and starting positions, from which r²SCAN relaxed it, with its middle held.", "The remaining notes are on the crystal's structure and ground state.", "r²SCAN can choose the wrong magnetic order, or give one to a crystal that really has none."], "caution": "Some of these results are doubtful; see the notes after them.", "values": {"surface_energy_J_per_m2": null, "ionisation_energy_eV": null, "electron_affinity_eV": null}, "structure": {"cell": {"a": 6.433, "b": 8.231, "c": 11.61, "beta": 90.19}, "sites": [["Cu", "4e", 0.1234, 0.0573, 0.3733], ["Cu", "4e", 0.2636, 0.686, 0.3729], ["Mg", "4e", 0.3874, 0.1622, 0.9506], ["V", "4e", 0.1085, 0.5862, 0.633], ["V", "4e", 0.396, 0.0392, 0.6543], ["O", "4e", 0.0081, 0.0991, 0.1404], ["O", "4e", 0.0787, 0.2171, 0.915], ["O", "4e", 0.1623, 0.5121, 0.0972], ["O", "4e", 0.1862, 0.6316, 0.774], ["O", "4e", 0.3095, 0.5757, 0.5295], ["O", "4e", 0.3767, 0.0382, 0.7986], ["O", "4e", 0.4166, 0.1051, 0.3844], ["O", "4e", 0.4629, 0.2324, 0.6057]], "relaxed_in": "r²SCAN", "starting_structure": "a measured one from the Crystallography Open Database", "slab": {"atoms": 208, "thickness_A": 25.7, "surface_cell": {"a": 8.23, "b": 11.61, "gamma": 90.0}}}, "ground_state": {"method": "r²SCAN", "program": "dft", "energy_above_hull_meV_per_atom": 2, "magnetic_order": "antiferromagnetic"}, "notes_on_the_results": {"notes": ["The slab, or the cell that it's set against, may not have kept the crystal's state of spins and orbitals, since the slab has under a quarter of that cell's gap. So its figures are unreliable, and none is given as a value.", "The remaining notes are on the crystal's structure and ground state.", "Learned potentials relaxed some other structures of this formula and put them higher, and DFT didn't calculate them, so one may still be lower.", "Without a U, the gap in r²SCAN of a compound with moments on an open d shell can be several times too narrow."], "on_the_method": {"known_error": "None applies, since it gives no value."}}, "run_times": {"this_property": ["The learned potential PET-OMat, first guess at the structure, which DFT may not use (104 atoms): 13 s on 4 vCPUs (Intel Xeon).", "The learned potential PET-OMat, screening and relaxations of candidate slabs, 4 runs: from 8 s (at most 96 atoms) to 4.1 min (at most 200 atoms, 2 faces) on 16 vCPUs, summing to 7.6 min.", "r²SCAN relaxation in a fixed cell, 4 runs (spin-polarised, cell with vacuum): from 3.0 min (104 atoms, 4 k-points, 6 steps) to 12 min (104 atoms, 20 k-points, 5 steps) on 16 vCPUs (Intel Xeon), summing to 27 min.", "r²SCAN relaxation in a fixed cell (208 atoms, 20 k-points, spin-polarised, cell with vacuum, 6 steps): 17 min on 32 vCPUs (Intel Xeon).", "r²SCAN single point, 9 runs (spin-polarised): from 52 s (104 atoms, 18 k-points) to 13 min (104 atoms, 35 k-points, cell with vacuum) on 16 vCPUs (Intel Xeon), summing to 49 min.", "r²SCAN single point, 2 runs (208 atoms, 35 k-points, spin-polarised, cell with vacuum): 18 to 45 min each on 32 vCPUs (Intel Xeon).", "r²SCAN single point with band energies, 3 runs (spin-polarised): from 34 s (104 atoms, 4 k-points, bands at 1 k-point) to 18 min (208 atoms, 6 k-points, bands at 17 k-points, cell with vacuum) on 16 vCPUs (Intel Xeon), summing to 20 min.", "r²SCAN single point with band energies (208 atoms, 35 k-points, bands at 17 k-points, spin-polarised, cell with vacuum): 24 min on 32 vCPUs (Intel Xeon).", "HSE06 single point with band energies (104 atoms, 4 k-points, bands at 3 k-points, spin-polarised): 3.3 min on 32 vCPUs (Intel Xeon).", "HSE06 single point (104 atoms, 2 k-points, spin-polarised, cell with vacuum): 5.8 min on 16 vCPUs (Intel Xeon).", "HSE06 single point (104 atoms, 6 k-points, spin-polarised, cell with vacuum): 37 min on 32 vCPUs (Intel Xeon).", "Together these used 107 vCPU-hours.", "These runs were for 3 cuts of its faces together."]}}